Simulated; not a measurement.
{"formula": "Al2Si4O11", "space_group": "P-1", "property": "doping limits", "method": {"name": "r²SCAN+rVV10 supercells of the charged native defects, at one k-point, corrected for their size, and set against HSE06's band edges", "program": "VASP 6.6.1, with our DFT code for the band edges and the permittivity, and pydefect 0.10.1 for the correction", "known_error": "Where two crystals' limits differed by 0.75 eV or more, the one with the lower value had reached the higher measured carrier density in 26 of 26 p-type pairs, mostly against three oxides, and 36 of 47 n-type ones, and in wide gaps the limits can be too hopeful by 0.7 eV or more."}, "notes": ["The limits are from vacancies of Al, Si and O; interstitial Al, Si and O; the antisites O on Al, O on Si, Al on O, Si on O, Si on Al and Al on Si. Of the sites of O, only three were calculated. Net charges are in brackets, with any spin. With its electrons paired, each is taken at its usual charges, or, if it has none, at growing charges of both signs, up to one that is too great for it, and beyond 4 only as far as its ions' full charges lead. Unpaired electrons are tried where one of those states has a level for them. A listed state needn't be the defect's stable one anywhere in the gap, and at a high charge may include carriers that the host traps beside it. The supercell has 68 atoms, and its images lie 10.4 Å apart. There, at one mean-value k-point, away from Γ, VASP relaxed 130 defect structures with PBEsol, and then, with r²SCAN+rVV10, each defect's best at each charge that it held. A relaxation stops, often at its first step in the second functional, once it is predicted to gain under 4 meV more in the first or 8 meV in the second, and that gain is counted. One that runs out of steps may have up to 50 meV left. The size correction (after Kumagai and Oba) uses a static permittivity of 4.1 to 5.8 by axis.", "A limit is the Fermi level at which the first of these native defects costs nothing, and says nothing of whether a dopant dissolves or is shallow.", "The remaining notes are on the crystal's structure and ground state.", "The gap in r²SCAN+rVV10 is typically 20 to 30% too narrow, by our tests."], "caution": "Some of these results are doubtful; see the notes after them.", "structure": {"cell": {"a": 5.182, "b": 5.189, "c": 9.364, "alpha": 85.86, "beta": 79.27, "gamma": 61.36}, "sites": [["Al", "2i", 0.1879, 0.1873, -0.0002], ["Si", "2i", 0.2324, 0.5103, 0.7021], ["Si", "2i", 0.4129, 0.137, 0.2993], ["O", "1a", 0, 0, 0], ["O", "2i", 0.0613, 0.2812, 0.3687], ["O", "2i", 0.1163, 0.4895, 0.8749], ["O", "2i", 0.3998, 0.1813, 0.6319], ["O", "2i", 0.461, 0.6432, 0.6755], ["O", "2i", 0.449, 0.0757, 0.1259]], "relaxed_in": "r²SCAN+rVV10", "starting_structure": "a measured one from the Crystallography Open Database"}, "values": {"host_band_gap_eV": 6.12, "p_type_limit_above_valence_band_eV": 0.98, "n_type_limit_below_conduction_band_eV": 1.53, "growth_for_these_limits": "the best for each doping", "are_only_lower_bounds": true}, "ground_state": {"method": "r²SCAN+rVV10", "program": "our DFT code", "energy_above_hull_meV_per_atom": 56, "magnetic_order": "none"}, "notes_on_the_results": {"notes": ["Aligned by the mean electrostatic potential, HSE06's valence-band top lies 0.84 eV below r²SCAN+rVV10's, and its conduction-band bottom 0.44 eV above r²SCAN+rVV10's, whose gap is 4.84 eV with the supercell's settings. The chemical potentials are bounded by the crystal's competing phases, calculated in our DFT code with r²SCAN+rVV10 at 0 K, and by O₂ at 1000 K and 1 bar, with free energies from CODATA and the NIST-JANAF tables. Any lower form of its own formula is ignored. These energies put the crystal 56 meV per atom above its competing phases of other formulas, so it is taken as level with them, which narrows the chemical potentials' range or fixes them. No growth is in equilibrium with so unstable a crystal. Its own atoms' chemical potentials are on average 0.06 eV higher than those that are used, and one element's may be many times that, which could shift a limit either way.", "p-type limit: 0.98 eV, counted from the valence-band top into the gap. With the Fermi level there, Si on Al (+) costs nothing. This is with chemical potentials, counted from the elements at 0 K, of −6.83 eV for Al, −6.96 eV for Si and −1.10 eV for O, in equilibrium with O₂ gas at 1000 K and 1 bar, solid SiO₂ from the Materials Project and solid Al₂SiO₅ from the Materials Project.", "In that growth, with the Fermi level at the valence-band top, the formation energies, in the order in which the donors would pin it, are −0.98 eV for Si on Al (+), 0.84 eV for the O vacancy (2+), 2.84 eV for interstitial Al (3+), 8.04 eV for Al on O (5+), 7.37 eV for Si on O (4+), 7.51 eV for Al on O (4+, spin 1/2), 7.98 eV for interstitial Si (4+), 4.43 eV for interstitial Al (2+, spin 1/2), 6.81 eV for interstitial Si (3+, spin 1/2), 2.64 eV for the O vacancy (+, spin 1/2), 7.97 eV for Al on O (3+), 9.79 eV for Si on O (3+, spin 1/2), 8.61 eV for Al on O (2+, spin 1/2), 10.13 eV for Si on O (2+), 5.84 eV for O on Al (+, spin 1), 11.32 eV for Al on O (+) and 13.00 eV for Si on O (+, spin 1/2). Where a defect costs more at a greater charge, by these energies it never takes that charge with the Fermi level in the gap. For O on Al (2+), a lower form of Al on O (3+), a lower form of Al on O (5+), a lower form of Si on O (2+), Si on O (6+) and a lower form of Si on O (3+, spin 1/2) there is only a rough estimate from PBEsol, by which each would pin the Fermi level later. Si on Al (+) has 5 O at 1.58 to 1.86 Å, where Al had 5 O at 1.67 to 1.93 Å.", "n-type limit: 1.53 eV, counted from the conduction-band bottom into the gap. With the Fermi level there, Al on Si (−) costs nothing. This is with chemical potentials, counted from the elements at 0 K, of −1.60 eV for Al, 0.00 eV for Si and −4.58 eV for O, in equilibrium with elemental Si, solid SiO₂ from the Materials Project and solid Al₂SiO₅ from the Materials Project.", "In that growth, with the Fermi level at the conduction-band bottom, the formation energies, in the order in which the acceptors would pin it, are −1.53 eV for Al on Si (−), −1.04 eV for interstitial O (2−), 0.16 eV for the Al vacancy (3−), 2.65 eV for O on Al (5−), 1.22 eV for Si on O (2−), 3.89 eV for Si on O (4−), 4.05 eV for the Si vacancy (4−), 4.09 eV for O on Al (4−, spin 1/2), 1.44 eV for interstitial O (−, spin 1/2), 3.27 eV for the Al vacancy (2−, spin 1/2), 5.14 eV for Al on O (3−), 5.28 eV for O on Al (3−), 7.84 eV for O on Si (4−), 4.65 eV for Al on O (2−, spin 1/2), 2.38 eV for Si on O (−, spin 1/2), 9.39 eV for O on Si (3−, spin 1/2), 6.68 eV for O on Al (2−, spin 1/2), 4.72 eV for Al on O (−), 12.34 eV for O on Si (2−) and 10.93 eV for O on Al (−). Where a defect costs more at a greater charge, by these energies it never takes that charge with the Fermi level in the gap. For a lower form of the Si vacancy (4−), the Si vacancy (3−), O on Si (6−), O on Si (−) and O on Si (5−) there is only a rough estimate from PBEsol, by which each would pin the Fermi level later. Al on Si (−) has 4 O at 1.72 to 1.77 Å, where Si had 4 O at 1.61 to 1.64 Å.", "HSE06 often falls short in a gap this wide. DD-RSH-CAM, a hybrid whose exact exchange follows the crystal's screening in r²SCAN, puts the band edges 9.1 eV apart, by our DFT code and without spin–orbit coupling. In oxides that is often 0.5 eV or more too wide. With its edges in place of HSE06's, the same defects would give a p-type limit of 3.12 eV and an n-type limit of 2.41 eV. That can't be trusted across so large a difference, but the limits from HSE06 are probably too hopeful.", "O on Al (3+), O on Si (2+), O on Si (+) and Si on O (5+) are left out, since each doesn't hold that charge here, and takes electrons from the valence band or from distant atoms. Si on O (3−) is left out, since it doesn't hold that charge here, and gives electrons to the conduction band or to distant atoms. Whether a defect holds a charge was tested only in PBEsol or r²SCAN, so a state that is left out might be held with the Fermi level between r²SCAN's band edge and HSE06's.", "A self-trapped hole in the perfect crystal, which isn't counted here, costs nothing with the Fermi level 1.14 eV above the valence-band top, so by this method it pins the Fermi level there first."]}, "run_times": {"this_property": ["Our DFT code, r²SCAN single point (17 atoms, 60 k-points): 8 s on 4 vCPUs (AMD EPYC).", "Our DFT code, r²SCAN single point (17 atoms, 196 k-points): 7 s on 16 vCPUs (AMD EPYC).", "Our DFT code, r²SCAN single point with band energies, 2 runs (17 atoms): 7 s (60 k-points, bands at 132 k-points) and 7 s (108 k-points, bands at 4 k-points) on 16 vCPUs (AMD EPYC).", "Our DFT code, r²SCAN single point with band energies (17 atoms, 60 k-points, bands at 7 k-points): 7 s on 4 vCPUs (AMD EPYC).", "Our DFT code, HSE06 single point with band energies (17 atoms, 30 k-points, bands at 1 k-point): 54 s on 16 vCPUs (AMD EPYC).", "Our DFT code, r²SCAN DFPT Γ-point phonons, permittivity and Born charges with their ground state (17 atoms, 60 k-points, further k-points of its own for the field's response): 27 s on 16 vCPUs (AMD EPYC).", "pydefect, finite-size charge corrections, 169 runs: 1 to 5 s each on 4 vCPUs, summing to 7.1 min.", "Our DFT code, r²SCAN DFPT permittivity and Born charges with their ground state (17 atoms, 60 k-points, further k-points of its own for the field's response): 35 s on 16 vCPUs (Intel Xeon).", "Our DFT code, RPA@r²SCAN dielectric matrix at one q-point with its ground state (17 atoms, 4 k-points, 905 empty bands, 150 eV screening cutoff): 14 s on 16 vCPUs (AMD EPYC).", "Our DFT code, DD-RSH-CAM single point (17 atoms, 30 k-points): 57 s on 16 vCPUs (Intel Xeon).", "Our DFT code, DD-RSH-CAM's screened stand-in single point with band energies (17 atoms, 30 k-points, bands at 1 k-point): 67 s on 16 vCPUs (AMD EPYC).", "Its runs, timed or not, include those on the perfect crystal, and any on an element, but not those behind its hull of competing phases."]}}